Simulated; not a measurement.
{"material": "amorphous SiO₂/largely crystalline HfO₂ with an oxide layer of 75% Ga and 25% La", "family": "dipole layers between amorphous silica and largely crystalline hafnia", "design": {"dopant": "Ga", "codopant": "La", "share": 25}, "added_cations_1e14_per_cm2": {"Ga": 5.44, "La": 1.81}, "method": "Learned potentials made this structure. NEP89 quenched the two films, and PET-MAD relaxed them, and then, with every mass set to 25 u, melted the middle of the stack at 5000 K, held it at 3200 K for 4.5 ps, cooled it to 1400 K in 9 ps and then to 100 K, and relaxed it. r²SCAN at 500 eV (PAW, Γ point, dipole correction) then relaxed it for up to 12 steps, towards 0.12 eV/Å. Atoms tagged 0 stayed where the potentials put them, and those tagged 2 moved as one body. The undoped stacks' and crystalline oxides' values were calculated beforehand in the DFT code, with the same PAW files. A threshold shift is the vacuum step of a blank, which is the same stack with a layer of HfO₂, less this stack's.", "check_against_measurements": "This method missed its check: for six elements, differences between mean shifts were 0.32 V off, where 0.25 was allowed and predicting no change gives 0.44. That supports a large change's direction, and not its size. The other quantities are unchecked. No measured shift was compared for Ga.", "limits": "There is no silicon channel, gate metal or fixed charge, and the layer was put at the interface by hand. The potentials have no explicit long-range electrostatics. PET-MAD's energies favour large dipoles more than r²SCAN's do, so it probably exaggerates differences between layers. The slab's free faces can set its gap. The melt's height is fixed by an assumed volume for each oxide, which the added thickness mostly repeats.", "note": "This is one small glass. Its step scatters from glass to glass by 0.6 to 1.2 V, depending on the layer, so only the mean of many is a prediction. A state's shares are as the DFT code divides it among the atoms, and another division would give other shares.", "zero_of_the_shifts": "The blank only adds HfO₂ to HfO₂, which should shift nothing, yet its vacuum step lies 0.26 ± 0.05 V from that of the stack with no layer, for an unknown cause. So the zero of these shifts is unsure by about that much, and those from the blank were mostly more negative than the measured ones. This layer's mean shift is negative from the blank and positive from the stack with no layer, so the calculation doesn't show which way it moves a threshold.", "threshold_shift_of_all_cells_V": {"mean": -0.151, "standard_error": 0.07, "cells": 128, "mean_from_the_stack_with_no_layer": 0.114}, "r2SCAN": {"vacuum_step_hafnia_less_silica_eV": -1.617, "slab_gap_eV": 4.234, "highest_filled_state_shares": {"O": 0.95, "Si": 0.0, "Hf": 0.05, "Ga": 0.0, "La": 0.01}, "lowest_empty_state_shares": {"O": 0.55, "Si": 0.04, "Hf": 0.17, "Ga": 0.22, "La": 0.01}, "threshold_shift_V": 0.117, "largest_force_left_eV_per_angstrom": 0.112, "dopants": {"Ga": {"effective_coordination_number": 4.02, "oxygen_bond_angstrom": 1.858, "share_of_its_oxygens_on_Si": 0.6, "share_of_its_oxygens_on_Hf": 0.35}, "La": {"effective_coordination_number": 6.53, "oxygen_bond_angstrom": 2.496, "share_of_its_oxygens_on_Si": 0.38, "share_of_its_oxygens_on_Hf": 0.62}}, "Si_O_Si_bridges": 41, "oxygens_on_one_Si": 14, "O_O_bonds": 0}, "structure_from_the_learned_potentials": {"cell_angstrom": [10.5, 10.5, 29.0], "elements": "O Si O O O O Si O O O Si O O O Si O O Si O Si O Si O O O Si O Si Si O Si Si O O O O Si O O O O O Si O O O O O Si Si Si Si O O O O O O O O Si O O Si Si Si O O Si O Si O O Hf O Hf Hf Hf Hf O Hf O Hf Hf O O Hf O Hf O Hf O Hf O O Hf O O O Hf O Hf O O O O O O O O O O Hf O O O O O O O O O O O Hf Hf Hf O Hf O O Hf O O O O Hf O Hf O Hf O O O O O O Ga O O O Ga O O La La Ga Ga Ga Ga O O O O", "tags": "01010000100110100100010101110100001000111101111011010101101111101001001111221122122112121211222211111221222112212122211112221221111212111222212111111111111111111111", "positions_angstrom": [[2.121, 7.28, 5.422], [6.875, 9.052, 10.017], [10.264, 1.556, 8.157], [0.011, 7.397, 14.628], [2.691, 8.242, 7.911], [8.355, 8.876, 6.976], [4.831, 10.38, 6.305], [0.05, 10.174, 6.196], [8.149, 2.345, 11.29], [6.27, 8.581, 8.544], [0.687, 0.964, 6.933], [3.015, 8.934, 10.963], [1.214, 2.546, 10.263], [10.127, 7.461, 5.793], [1.914, 7.871, 11.418], [0.096, 8.623, 8.208], [5.405, 4.219, 6.571], [5.611, 5.041, 10.289], [1.073, 3.748, 7.761], [0.381, 2.865, 8.916], [3.674, 9.359, 5.727], [8.285, 3.739, 10.458], [3.021, 3.514, 5.898], [7.857, 7.857, 10.561], [0.8, 4.905, 5.438], [9.048, 6.64, 14.421], [9.16, 5.055, 14.65], [3.9, 9.826, 14.443], [0.868, 6.426, 6.005], [6.72, 3.889, 10.009], [1.425, 3.586, 6.186], [3.498, 0.993, 8.528], [4.831, 1.484, 5.831], [4.603, 10.494, 7.898], [8.588, 2.038, 14.79], [6.742, 6.724, 6.814], [9.913, 8.779, 6.746], [4.023, 2.496, 8.13], [3.678, 0.738, 10.158], [2.251, 4.31, 12.835], [9.464, 4.47, 17.986], [8.638, 5.176, 11.172], [6.857, 8.356, 7.058], [4.176, 4.719, 10.997], [2.699, 6.736, 12.301], [9.474, 3.603, 9.372], [6.248, 6.108, 11.344], [1.055, 6.288, 7.624], [3.442, 5.248, 12.347], [7.814, 6.54, 11.525], [1.317, 7.613, 8.514], [8.536, 0.496, 14.399], [0.813, 2.128, 5.783], [0.744, 8.583, 12.23], [2.126, 0.716, 7.676], [4.184, 10.314, 12.898], [1.898, 1.371, 12.607], [6.137, 9.443, 6.062], [7.81, 10.397, 10.186], [1.36, 7.198, 10.059], [4.115, 10.053, 11.239], [10.144, 0.706, 11.273], [4.453, 5.486, 13.593], [5.452, 5.758, 7.185], [8.52, 0.768, 11.364], [3.242, 7.932, 6.393], [4.287, 6.706, 6.578], [5.569, 9.418, 10.91], [4.372, 2.923, 6.587], [5.309, 5.519, 8.791], [0.661, 1.913, 11.696], [7.25, 10.474, 15.411], [4.332, 9.823, 19.817], [7.844, 5.767, 18.31], [2.518, 3.374, 21.557], [4.269, 4.788, 22.043], [4.283, 5.742, 18.198], [9.498, 3.055, 19.41], [4.268, 10.035, 22.057], [6.023, 5.9, 21.763], [6.014, 8.399, 19.469], [9.517, 3.37, 21.561], [0.768, 4.785, 22.043], [2.48, 8.411, 19.38], [2.667, 9.704, 17.814], [2.518, 0.648, 21.76], [9.57, 8.387, 19.427], [4.267, 8.661, 23.528], [7.725, 0.535, 18.283], [7.764, 3.412, 23.516], [4.174, 0.525, 18.044], [2.621, 1.888, 17.553], [9.519, 2.119, 23.145], [2.518, 8.622, 21.573], [4.265, 3.416, 23.514], [0.769, 10.034, 22.057], [0.815, 2.665, 15.258], [9.538, 6.936, 17.917], [4.277, 1.953, 19.52], [0.716, 5.747, 18.182], [7.641, 1.984, 19.709], [7.77, 4.786, 22.046], [0.768, 6.22, 23.574], [7.671, 9.796, 19.926], [4.269, 0.977, 23.573], [6.016, 3.376, 21.559], [6.016, 8.623, 21.573], [0.774, 4.487, 19.875], [7.771, 4.523, 19.929], [0.769, 0.976, 23.575], [0.771, 3.414, 23.514], [2.524, 6.974, 17.772], [2.519, 7.367, 23.152], [6.017, 1.684, 17.554], [7.774, 6.22, 23.577], [9.518, 0.643, 21.765], [6.02, 0.648, 21.763], [0.742, 9.695, 19.795], [10.424, 2.995, 12.664], [2.626, 4.378, 18.062], [9.162, 9.618, 17.848], [9.52, 5.898, 21.759], [9.517, 8.619, 21.572], [4.268, 6.221, 23.572], [5.98, 3.174, 19.45], [7.767, 10.033, 22.059], [6.019, 2.124, 23.144], [6.169, 7.148, 17.632], [2.453, 2.996, 19.506], [9.216, 1.76, 17.778], [4.303, 5.558, 16.185], [2.519, 2.124, 23.142], [4.823, 8.508, 14.918], [2.517, 5.9, 21.758], [6.026, 9.665, 17.76], [0.74, 1.974, 19.412], [6.463, 8.463, 16.062], [7.769, 0.974, 23.578], [9.52, 7.366, 23.152], [0.769, 8.661, 23.528], [6.02, 7.369, 23.154], [4.323, 7.268, 19.575], [7.764, 8.66, 23.53], [6.091, 4.588, 18.014], [6.139, 3.102, 14.838], [8.364, 6.999, 12.971], [7.729, 7.236, 19.698], [2.065, 2.761, 13.772], [1.215, 5.211, 16.213], [7.928, 7.344, 15.436], [2.343, 9.284, 14.657], [2.09, 3.514, 16.411], [9.945, 10.253, 14.772], [3.341, 3.154, 15.095], [2.551, 6.717, 15.14], [0.61, 0.486, 17.404], [4.828, 4.291, 14.935], [9.75, 3.37, 14.362], [0.544, 9.064, 13.934], [5.988, 1.537, 15.64], [8.099, 0.204, 12.855], [0.816, 7.215, 19.646], [4.32, 4.51, 19.92], [4.404, 0.445, 15.583]]}, "structure_after_r2SCAN": {"cell_angstrom": [10.5, 10.5, 29.0], "elements": "O Si O O O O Si O O O Si O O O Si O O Si O Si O Si O O O Si O Si Si O Si Si O O O O Si O O O O O Si O O O O O Si Si Si Si O O O O O O O O Si O O Si Si Si O O Si O Si O O Hf O Hf Hf Hf Hf O Hf O Hf Hf O O Hf O Hf O Hf O Hf O O Hf O O O Hf O Hf O O O O O O O O O O Hf O O O O O O O O O O O Hf Hf Hf O Hf O O Hf O O O O Hf O Hf O Hf O O O O O O Ga O O O Ga O O La La Ga Ga Ga Ga O O O O", "tags": "01010000100110100100010101110100001000111101111011010101101111101001001111221122122112121211222211111221222112212122211112221221111212111222212111111111111111111111", "positions_angstrom": [[2.121, 7.28, 5.422], [6.883, 9.018, 9.992], [10.264, 1.556, 8.157], [0.025, 7.267, 14.503], [2.691, 8.242, 7.911], [8.355, 8.876, 6.976], [4.831, 10.38, 6.305], [0.05, 10.174, 6.196], [8.13, 2.266, 11.252], [6.27, 8.581, 8.544], [0.687, 0.964, 6.933], [3.071, 8.852, 10.873], [1.265, 2.509, 10.21], [10.127, 7.461, 5.793], [1.952, 7.818, 11.348], [0.096, 8.623, 8.208], [5.405, 4.219, 6.571], [5.602, 4.964, 10.25], [1.073, 3.748, 7.761], [0.381, 2.865, 8.916], [3.674, 9.359, 5.727], [8.272, 3.679, 10.45], [3.021, 3.514, 5.898], [7.827, 7.798, 10.533], [0.8, 4.905, 5.438], [9.068, 6.509, 14.321], [9.158, 4.919, 14.497], [3.896, 9.704, 14.318], [0.868, 6.426, 6.005], [6.718, 3.825, 9.966], [1.425, 3.586, 6.186], [3.498, 0.993, 8.528], [4.831, 1.484, 5.831], [4.603, 10.494, 7.898], [8.6, 1.906, 14.638], [6.742, 6.724, 6.814], [9.913, 8.779, 6.746], [4.023, 2.496, 8.13], [3.674, 0.718, 10.147], [2.208, 4.244, 12.723], [9.505, 4.292, 17.669], [8.602, 5.112, 11.173], [6.857, 8.356, 7.058], [4.146, 4.593, 10.88], [2.716, 6.661, 12.213], [9.486, 3.582, 9.395], [6.215, 6.032, 11.318], [1.055, 6.288, 7.624], [3.411, 5.15, 12.209], [7.777, 6.48, 11.488], [1.317, 7.613, 8.514], [8.568, 0.367, 14.253], [0.813, 2.128, 5.783], [0.78, 8.547, 12.131], [2.126, 0.716, 7.676], [4.174, 10.274, 12.82], [1.89, 1.225, 12.472], [6.137, 9.443, 6.062], [7.828, 10.348, 10.066], [1.364, 7.124, 10.027], [4.128, 10.009, 11.176], [10.15, 0.636, 11.1], [4.465, 5.359, 13.413], [5.452, 5.758, 7.185], [8.537, 0.698, 11.248], [3.242, 7.932, 6.393], [4.287, 6.706, 6.578], [5.604, 9.41, 10.903], [4.372, 2.923, 6.587], [5.309, 5.519, 8.791], [0.67, 1.806, 11.578], [7.28, 10.32, 15.23], [4.368, 9.635, 19.528], [7.882, 5.598, 17.981], [2.554, 3.18, 21.245], [4.305, 4.594, 21.731], [4.331, 5.574, 17.945], [9.536, 2.88, 19.1], [4.304, 9.841, 21.745], [6.059, 5.706, 21.451], [6.046, 8.215, 19.187], [9.553, 3.176, 21.249], [0.804, 4.591, 21.731], [2.522, 8.23, 19.086], [2.718, 9.526, 17.527], [2.554, 0.454, 21.449], [9.615, 8.204, 19.124], [4.303, 8.467, 23.216], [7.785, 0.355, 17.994], [7.8, 3.218, 23.204], [4.216, 0.345, 17.769], [2.687, 1.717, 17.286], [9.555, 1.925, 22.833], [2.554, 8.428, 21.261], [4.301, 3.222, 23.202], [0.806, 9.839, 21.745], [0.844, 2.484, 15.094], [9.599, 6.758, 17.632], [4.331, 1.769, 19.25], [0.751, 5.563, 17.904], [7.695, 1.797, 19.426], [7.806, 4.592, 21.734], [0.804, 6.026, 23.262], [7.715, 9.606, 19.624], [4.305, 0.783, 23.261], [6.052, 3.181, 21.247], [6.052, 8.429, 21.261], [0.805, 4.299, 19.573], [7.819, 4.343, 19.604], [0.805, 0.781, 23.263], [0.807, 3.22, 23.202], [2.576, 6.8, 17.493], [2.555, 7.172, 22.84], [6.073, 1.54, 17.304], [7.81, 6.025, 23.265], [9.554, 0.448, 21.454], [6.057, 0.454, 21.451], [0.785, 9.513, 19.493], [10.436, 2.881, 12.551], [2.669, 4.209, 17.794], [9.214, 9.443, 17.562], [9.556, 5.704, 21.447], [9.553, 8.425, 21.26], [4.304, 6.027, 23.26], [6.037, 2.986, 19.138], [7.803, 9.839, 21.747], [6.055, 1.929, 22.832], [6.131, 6.977, 17.376], [2.51, 2.802, 19.215], [9.256, 1.59, 17.487], [4.354, 5.392, 15.942], [2.555, 1.93, 22.83], [4.809, 8.358, 14.701], [2.553, 5.706, 21.446], [6.07, 9.498, 17.493], [0.785, 1.804, 19.101], [6.45, 8.298, 15.838], [7.805, 0.78, 23.266], [9.556, 7.172, 22.84], [0.805, 8.467, 23.216], [6.056, 7.175, 22.842], [4.352, 7.086, 19.324], [7.8, 8.466, 23.218], [6.135, 4.408, 17.709], [6.168, 2.939, 14.557], [8.347, 6.958, 12.916], [7.765, 7.05, 19.372], [2.073, 2.643, 13.586], [1.258, 5.027, 15.936], [7.955, 7.145, 15.374], [2.344, 9.189, 14.542], [2.152, 3.344, 16.178], [9.971, 10.141, 14.654], [3.396, 2.971, 14.863], [2.592, 6.581, 14.943], [0.666, 0.324, 17.11], [4.863, 4.127, 14.702], [9.776, 3.238, 14.253], [0.553, 8.939, 13.838], [6.035, 1.404, 15.409], [8.149, 0.063, 12.713], [0.866, 7.032, 19.356], [4.368, 4.317, 19.62], [4.452, 0.291, 15.45]]}, "run_times": ["melt and quench of 2 cells with the learned potential PET-MAD, 64 runs (164 atoms): 2,254 to 5,695 s each on 4 vCPUs (AMD EPYC, Intel Xeon).", "r²SCAN relaxation, 128 runs (164 atoms): 129 to 1,368 s each on 16 vCPUs (AMD EPYC, Intel Xeon).", "HSE06 single point, 4 runs (164 atoms): 398 to 776 s each on 16 vCPUs (AMD EPYC)."]}